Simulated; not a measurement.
{"molecule": "Te(SiH3)", "what": "The cross section and rate for the ionisation of (silyl)tellurium by electrons, with its polarisability, in the gas", "formula": "H3SiTe", "ligands": {"SiH3": "silyl"}, "about": "Each species is calculated as one molecule in vacuum, in its lowest form found. Molecules are chosen to fill series, and some have never been made.", "series": ["The ions of M(SiH3), in the gas", "The ions of TeX, in the gas"], "method": {"structure": "The lowest form found of the neutral, a doublet, from starts that the learned potential OrbMol-v2 proposed. It was relaxed in ωB97X-D3(BJ), in PySCF.", "cross_section": "The binary-encounter-Bethe (BEB) model of Kim and Rudd (Phys. Rev. A 50, 3954), a formula with no fitted constant, on the binding and kinetic energies of Hartree–Fock orbitals from PySCF 2.15.1. Those are in def2-TZVP. The level with the largest share (94%) of the orbital that ωB97X-D3(BJ)'s ion lacks is moved to ωB97M-V's vertical ionisation energy, as is any that lies above that, and the others keep Hartree–Fock's energies, which are often too deep. The rates depend strongly on those levels, so they're rougher than the peak. It's the total over all the ions that a collision gives, but leaves out excitation followed by autoionisation. Orbitals of like energies are listed together. Atoms beyond Ne have that basis uncontracted, and SBKJC core potentials, after Huo and Kim (Chem. Phys. Lett. 319, 576). Ionisation from those cores is left out.", "on_G₀W₀'s_levels": "The same sum, on ωB97X-D3(BJ)'s orbitals in that basis, with their binding energies from PySCF's G₀W₀ (density-fitted, by analytic continuation), and with no level moved. Each estimates a band of the photoelectron spectrum, without spin–orbit coupling, though beyond about 20 eV a real band often breaks up into satellites. Levels that DFT puts deeper than 40 eV only keep DFT's energies, and are marked so. A level's make-up is Löwdin's, in the free atoms' orbitals. Each spin has levels of its own, which only roughly stand for the ion's multiplets.", "dipole_and_polarisability": "ωB97M-V without its VV10 term, in PySCF, with all electrons in x2c-TZVPPall and diffuse functions. The polarisability is the electronic part alone, from the dipole in small static fields."}, "checks_against_measurements": ["On 13 measured peak cross sections of main-group molecules (etchants, CO2 and halides of Si, Ga, Ge and Sn), BEB on Hartree–Fock's levels is off by a mean of 1.54 Å² (20.6%), and it misses the limits that were set beforehand (20% in values, 50% in their differences, and 85% of those with the right sign). Its mean signed error is -9.8%, and its largest is 3.71 Å². Its differences between related molecules are 38% off, and 10 of the 11 that are clearly not zero have the right sign. On those 13, BEB on G₀W₀'s levels is off by 22.7%, and misses the limits too. On 7 more (alcohols, oxides of nitrogen and C2H2), which are too few to judge, the two are off by 12.5% and 20.6%, or 16.1% and 19.5% with a rough value for SiMe4.", "The rates, and the cross sections away from the peak, aren't checked.", "On 240 measured photoelectron bands up to 20 eV, of 50 small closed-shell molecules with no metal (matched in order), G₀W₀ is off by a mean of 0.24 eV (1.6%) and at most 1.0 eV, which passes the limit of 3% that was set beforehand. On 58 measured first bands of closed shells, many with heavy atoms, G₀W₀ is off by a mean of 0.15 eV (1.3%) and at most 0.5 eV, which passes the limit of 3% that was set beforehand. Radicals' aren't checked.", "On 16 measured polarisabilities (of hydrides, halides, three metallocenes and OsO4), ωB97M-V is off by a mean of 0.31 Å³ (3.6%), which passes the limit of 6% that was set beforehand, as do its trends. It had no case like this one, so this counts as unchecked."], "vertical_ionisation_energy_eV": {"ωB97M-V": 8.71, "PBE0-D3(BJ)": 8.68, "r²SCAN-D4": 8.67, "B2GP-PLYP-D3(BJ)": 8.65, "CCSD(T)": 8.69}, "Hartree–Fock_orbitals_[binding_eV,kinetic_eV,electrons]": [[8.4, 11.3, 1, "moved to the ionisation energy"], [8.8, 11.5, 1], [10.3, 12.3, 1], [10.7, 12.8, 1], [11.0, 12.9, 1], [13.7, 14.2, 4], [18.4, 10.4, 1], [19.1, 10.0, 1], [21.5, 7.8, 1], [23.0, 8.1, 1]], "BEB_cross_section_Å²": {"10 eV": 0.379, "12 eV": 1.33, "15 eV": 3.02, "20 eV": 5.49, "30 eV": 8.39, "50 eV": 9.84, "70 eV": 9.6, "100 eV": 8.71, "200 eV": 6.24, "500 eV": 3.38, "1000 eV": 1.99}, "its_peak": {"eV": 54, "Å²": 9.86}, "BEB_rate_coefficient_for_Maxwellian_electrons_m³_per_s": {"kT = 2 eV": {"value": 6.3e-16, "with_the_methods'_highest_and_lowest_ionisation_energies": [6.3e-16, 6.4e-16]}, "kT = 3 eV": {"value": 4.1e-15, "with_the_methods'_highest_and_lowest_ionisation_energies": [4.1e-15, 4.1e-15]}, "kT = 5 eV": {"value": 2.1e-14, "with_the_methods'_highest_and_lowest_ionisation_energies": [2.1e-14, 2.1e-14]}, "kT = 10 eV": {"value": 9e-14, "with_the_methods'_highest_and_lowest_ionisation_energies": [9e-14, 9e-14]}}, "on_G₀W₀'s_levels": {"G₀W₀_levels_[binding_eV,kinetic_eV,electrons,make-up]": [[8.4, 11.6, 1, "94% Te 5p"], [8.8, 11.9, 1, "94% Te 5p"], [9.7, 12.5, 1, "92% Te 5p"], [10.6, 12.9, 1, "57% Te 5p, 25% Si 3p"], [10.9, 13.0, 1, "58% Te 5p, 24% Si 3p"], [13.0, 14.1, 4, "55% H 1s, 39% Si 3p"], [17.2, 10.3, 1, "32% H 1s, 28% Te 5s"], [17.6, 10.0, 1, "37% H 1s, 36% Si 3s"], [19.4, 8.0, 1, "58% Te 5s, 23% Si 3s"], [20.1, 8.3, 1, "71% Te 5s"]], "BEB_cross_section_Å²": {"10 eV": 0.485, "12 eV": 1.54, "15 eV": 3.43, "20 eV": 6.1, "30 eV": 9.21, "50 eV": 10.6, "70 eV": 10.3, "100 eV": 9.3, "200 eV": 6.62, "500 eV": 3.57, "1000 eV": 2.09}, "its_peak": {"eV": 52, "Å²": 10.6}, "BEB_rate_coefficient_for_Maxwellian_electrons_m³_per_s": {"kT = 2 eV": 7.4e-16, "kT = 3 eV": 4.7e-15, "kT = 5 eV": 2.4e-14, "kT = 10 eV": 9.9e-14}, "agreement": "Its first level, at 8.41 eV, is 2% below ωB97M-V's vertical ionisation energy without its spin–orbit shift. Its peak is 8% above that on Hartree–Fock's levels, and its rate at kT = 3 eV is 15% above theirs."}, "in_ωB97M-V": {"dipole_moment_D": 0.58, "mean_polarisability_Å³": 10.5}, "atoms_in_ωB97X-D3(BJ)_Å": "Te 0.000 0.000 0.000; Si -0.506 -0.356 2.384; H -1.722 -1.203 2.407; H 0.603 -1.056 3.073; H -0.778 0.925 3.075", "run_times": ["ωB97X-D3(BJ) relaxations of a neutral species, with its vibrations, and its single points in four functionals and with spin–orbit coupling, and its ions at that structure, its Hartree–Fock orbitals and its dipole in small fields, in PySCF (5 atoms): 211 s on 4 vCPUs (AMD EPYC).", "ωB97X-D3(BJ) single points of a neutral and its cation, with the neutral's Hartree–Fock orbitals and G0W0 levels, in PySCF (5 atoms): 39 s on 4 vCPUs (AMD EPYC)."]}